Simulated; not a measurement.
{"formula": "KFeCl4", "space_group": "Pnna", "property": "band gap and magnetic moments under pressure", "method": {"name": "r²SCAN+U+rVV10 (U = 2.5 eV on Fe), from cells of slightly less and more volume with the shape and atoms relaxed, at 0 K", "program": "dft", "known_error": "In our tests of r²SCAN on nine mostly stiff crystals without moments, the gap's dE/d ln V was on average 1.0 eV from the measured one and its dE/dP 7 meV per GPa, though a soft crystal's error per GPa can be many times that, and those tests say nothing of a magnet's slopes."}, "notes": ["The remaining notes are on the crystal's structure and ground state.", "In our tests on five chlorides and bromides, the gap in r²SCAN with a U was up to 1.5 eV too narrow.", "r²SCAN+U+rVV10 can choose the wrong magnetic order, or give one to a crystal that really has none."], "caution": "Some of these results are doubtful; see the notes after them.", "values": {"gap_slope_with_pressure_meV_per_GPa": -70.5, "gap_slope_with_log_volume_eV": 0.99, "least_direct_gap_slope_with_log_volume_eV": 0.95, "log_moment_slope_with_log_volume": 0.03, "hydrostatic_bulk_modulus_GPa": 14.1}, "structure": {"cell": {"a": 7.296, "b": 9.642, "c": 9.531}, "sites": [["K", "4d", 0.1787, 0.25, 0.25], ["Fe", "4c", 0.25, 0, 0.6838], ["Cl", "8e", 0.0086, 0.0455, 0.8165], ["Cl", "8e", 0.1675, 0.679, 0.9468]], "relaxed_in": "r²SCAN+U+rVV10 (U = 2.5 eV on Fe)", "starting_structure": "a calculated one from the Materials Project"}, "ground_state": {"method": "r²SCAN+U+rVV10", "program": "dft", "energy_above_hull_meV_per_atom": 0, "band_gap_eV": 2.87, "magnetic_order": "antiferromagnetic"}, "notes_on_the_results": {"notes": ["With 2% less and more volume (steps of 0.02 in ln V), and the shape and atoms relaxed, in the same magnetic order, the pressure changes by +0.30 and −0.26 GPa, which is a bulk modulus of 14.1 GPa. Each 1% of volume changes a by 0.15%, b by 0.49% and c by 0.36%.", "The r²SCAN+U+rVV10 gap changes by −20 meV when squeezed and by +20 meV when stretched, so dE/d ln V is 0.99 eV and dE/dP is −70.5 meV per GPa.", "The least direct gap changes by −20 meV when squeezed and by +18 meV when stretched, so its dE/d ln V is 0.95 eV and its dE/dP is −67.9 meV per GPa.", "The integral of the spin density's size, which is 0.84 μB per atom, changes by −0.06% when squeezed and by +0.06% when stretched, so d ln m/d ln V is 0.03.", "A slope of under 1 eV in the volume is within the method's error, so even its sign is unsure.", "The remaining notes are on the crystal's structure and ground state.", "The crystal's relaxation began in space group P2_1 with 24 atoms in the primitive cell, and ended within 0.03 Å of the higher symmetry of space group Pnna."]}, "run_times": {"this_property": ["r²SCAN+U+rVV10 relaxation in a fixed cell, 7 runs (24 atoms, 54 k-points, spin-polarised): from 43 s (1 step) to 2.0 min (5 steps) on 16 vCPUs (AMD EPYC), summing to 9.0 min.", "r²SCAN+U+rVV10 single point with band energies, 3 runs (24 atoms, 54 k-points, spin-polarised): from 70 s (bands at 56 k-points) to 86 s (bands at 57 k-points) on 16 vCPUs (AMD EPYC), summing to 3.8 min.", "Together these used 3.4 vCPU-hours."]}}